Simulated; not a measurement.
{"formula": "RhGa3", "space_group": "P4_2/mnm", "property": "relaxed structure and ground state", "method": {"name": "PBE", "program": "dft", "in_general": "The crystal is relaxed with density functional theory in a plane-wave PAW code, using PBE, a GGA functional, with spin. DFT starts from a learned potential's guess (PET-MAD or PET-OMat) where that lies near the starting structure, and from the starting structure too where the guess goes far. A few collinear magnetic orders are tried wherever a moment survives, and the relaxation keeps the starting symmetry unless such an order lowers it. All this is at 0 K, for perfectly ordered crystals, without zero-point energy, spin–orbit coupling, a Hubbard U or long-range dispersion forces."}, "structure": {"cell": {"a": 6.548, "c": 6.675}, "sites": [["Rh", "4f", 0.1596, 0.1596, 0], ["Ga", "4c", 0, 0.5, 0], ["Ga", "8j", 0.3541, 0.3541, 0.2527]], "relaxed_in": "PBE", "starting_structure": "a calculated one from the Materials Project", "before_relaxation": {"space_group": "P4_2/mnm", "cell": {"a": 6.484, "c": 6.594}, "sites": [["Rh", "4f", 0.1601, 0.1601, 0], ["Ga", "4c", 0, 0.5, 0], ["Ga", "8j", 0.3571, 0.3571, 0.2493]]}}, "values": {"volume_Å3_per_atom": 17.89, "density_g_per_cm3": 7.24, "formation_energy_eV_per_atom": -0.419, "band_gap_eV": 0.0, "magnetic_order": "none"}, "notes_on_the_results": {"notes": ["Relaxed RhGa₃: space group P4_2/mnm, 16 atoms in the primitive cell, 17.89 Å³ per atom, 7.24 g/cm³", "Neighbours: Rh has 8 Ga (2 at 2.46, 2 at 2.47 and 4 at 2.60 Å) and 1 Rh at 2.96 Å. Ga1 has 2 Rh at 2.46 Å (180° apart) and 8 Ga (4 at 3.00 and 4 at 3.02 Å). Ga2 has 3 Rh (1 at 2.47 and 2 at 2.60 Å) and 5 Ga (1 at 2.70, 2 at 3.00 and 2 at 3.02 Å).", "Formation energy: −0.419 eV per atom, from fcc Rh (space group Fm-3m) and α-Ga (space group Cmce).", "Magnetism: no moments survive from a start with parallel spins.", "Band gap (PBE): none, as the valence and conduction bands overlap, by at least 0.61 eV. The density of states at the Fermi level, averaged over about 0.1 eV, is 0.20 per eV per atom."]}, "run_times": {"this_calculation": ["PBE single point, 4 runs (16 atoms): from 5 s (108 k-points, light settings) to 12 s (320 k-points) on 4 vCPUs (AMD EPYC), summing to 31 s.", "PBE relaxation (16 atoms, 128 k-points, 7 steps): 17 s on 4 vCPUs (AMD EPYC).", "PBE single point with band energies, 2 runs (16 atoms, 150 k-points): 9 s (bands at 98 k-points) and 23 s (bands at 271 k-points) on 16 vCPUs.", "PBE single point with band energies, 2 runs (16 atoms, 150 k-points): 10 s (bands at 9 k-points) and 13 s (bands at 11 k-points) on 4 vCPUs (AMD EPYC).", "Together these used 13 vCPU-minutes."]}}